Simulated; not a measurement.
{"material": "amorphous SiO₂/largely crystalline HfO₂ with an oxide layer of 75% Po and 25% Ga", "family": "dipole layers between amorphous silica and largely crystalline hafnia", "design": {"dopant": "Po", "codopant": "Ga", "share": 25}, "added_cations_1e14_per_cm2": {"Ga": 1.81, "Po": 5.44}, "method": "Learned potentials made this structure. NEP89 quenched the two films, and PET-MAD relaxed them, and then, with every mass set to 25 u, melted the middle of the stack at 5000 K, held it at 3200 K for 4.5 ps, cooled it to 1400 K in 9 ps and then to 100 K, and relaxed it. r²SCAN at 500 eV (PAW, Γ point, dipole correction) then relaxed it for up to 12 steps, towards 0.12 eV/Å. Atoms tagged 0 stayed where the potentials put them, and those tagged 2 moved as one body. The undoped stacks' and crystalline oxides' values were calculated beforehand in the DFT code, with the same PAW files. A threshold shift is the vacuum step of a blank, which is the same stack with a layer of HfO₂, less this stack's.", "check_against_measurements": "This method missed its check: for six elements, differences between mean shifts were 0.32 V off, where 0.25 was allowed and predicting no change gives 0.44. That supports a large change's direction, and not its size. The other quantities are unchecked. No measured shift was compared for Ga. No measured shift was compared for Po.", "limits": "There is no silicon channel, gate metal or fixed charge, and the layer was put at the interface by hand. The potentials have no explicit long-range electrostatics. PET-MAD's energies favour large dipoles more than r²SCAN's do, so it probably exaggerates differences between layers. The slab's free faces can set its gap. The melt's height is fixed by an assumed volume for each oxide, which the added thickness mostly repeats.", "note": "This is one small glass. Its step scatters from glass to glass by 0.6 to 1.2 V, depending on the layer, so only the mean of many is a prediction. A state's shares are as the DFT code divides it among the atoms, and another division would give other shares.", "zero_of_the_shifts": "The blank only adds HfO₂ to HfO₂, which should shift nothing, yet its vacuum step lies 0.26 ± 0.05 V from that of the stack with no layer, for an unknown cause. So the zero of these shifts is unsure by about that much, and those from the blank were mostly more negative than the measured ones.", "threshold_shift_of_all_cells_V": {"mean": -0.705, "standard_error": 0.066, "cells": 123, "mean_from_the_stack_with_no_layer": -0.446}, "r2SCAN": {"vacuum_step_hafnia_less_silica_eV": -0.828, "slab_gap_eV": 2.916, "highest_filled_state_shares": {"Si": 0.0, "O": 0.95, "Hf": 0.05, "Po": 0.0, "Ga": 0.0}, "lowest_empty_state_shares": {"Si": 0.0, "O": 0.5, "Hf": 0.08, "Po": 0.42, "Ga": 0.0}, "threshold_shift_V": -0.951, "largest_force_left_eV_per_angstrom": 0.087, "dopants": {"Ga": {"effective_coordination_number": 4.02, "oxygen_bond_angstrom": 1.857, "share_of_its_oxygens_on_Si": 0.38, "share_of_its_oxygens_on_Hf": 0.38}, "Po": {"effective_coordination_number": 3.78, "oxygen_bond_angstrom": 2.086, "share_of_its_oxygens_on_Si": 0.15, "share_of_its_oxygens_on_Hf": 0.65}}, "Si_O_Si_bridges": 42, "oxygens_on_one_Si": 12, "O_O_bonds": 0}, "structure_from_the_learned_potentials": {"cell_angstrom": [10.5, 10.5, 29.0], "elements": "Si O O Si O O O O O O O O O O Si O O O O Si O Si O Si O O O Si O O Si O Si Si O O O O O Si O O Si Si Si Si Si O O O O O O Si Si O O O Si Si Si Si O O O O O O Si Si O O O O O Hf O O Hf Hf O O O Hf Hf O Hf O Hf O O Hf O O O O O O O O O O Hf Hf O Hf O Hf Hf Hf O O Hf O O O O O O O O Hf O O O O O O Hf O O Hf O Hf Hf O Hf O Hf Hf Hf O O O O O O Po Po Ga O O O Po O O O Po O O Ga Po O O Po O O", "tags": "01100000110010110111111101010010011001101110101111100110110000110000011012222112121222122211122222122121112111112111221112112121122211112221212211111111111111111111111", "positions_angstrom": [[5.218, 5.362, 7.827], [2.125, 6.436, 10.591], [9.223, 3.097, 9.028], [4.324, 3.213, 5.938], [1.137, 1.319, 5.754], [6.629, 0.207, 5.956], [0.399, 10.289, 7.908], [4.559, 6.758, 7.268], [1.123, 1.986, 10.342], [2.593, 0.805, 12.415], [2.836, 3.386, 5.296], [2.194, 7.564, 6.484], [1.07, 8.65, 9.74], [7.838, 1.337, 8.073], [2.179, 2.44, 9.155], [8.221, 5.392, 9.618], [4.456, 1.588, 6.067], [8.981, 8.887, 9.516], [6.402, 5.01, 11.624], [9.081, 0.304, 12.003], [5.578, 5.705, 9.357], [3.977, 10.243, 9.107], [3.067, 1.103, 9.015], [6.971, 3.49, 11.818], [0.028, 6.51, 5.335], [8.39, 9.297, 12.007], [10.154, 7.907, 7.489], [1.212, 7.711, 11.048], [5.563, 3.87, 5.062], [4.366, 4.037, 7.36], [1.159, 1.304, 11.826], [4.326, 9.26, 6.115], [7.028, 4.199, 5.764], [9.471, 4.676, 8.905], [10.101, 7.36, 11.401], [3.38, 8.829, 8.48], [7.637, 2.713, 5.972], [4.394, 9.926, 10.611], [6.056, 2.823, 13.018], [1.472, 2.885, 6.032], [1.583, 4.488, 12.135], [7.302, 7.342, 10.848], [6.865, 5.863, 10.325], [0.607, 7.782, 6.165], [1.689, 4.559, 13.765], [0.201, 0.11, 6.286], [8.726, 8.12, 10.918], [7.601, 7.283, 16.87], [0.494, 2.235, 12.975], [8.652, 1.001, 13.388], [2.031, 8.425, 12.212], [1.792, 2.91, 7.624], [9.182, 0.542, 5.975], [1.696, 4.876, 10.58], [8.11, 2.033, 9.503], [9.522, 5.233, 7.385], [6.892, 2.786, 10.333], [0.153, 0.013, 11.797], [10.381, 8.952, 8.721], [7.81, 1.194, 6.472], [5.103, 0.162, 6.508], [3.623, 8.076, 7.054], [0.319, 4.933, 9.726], [8.614, 0.995, 10.619], [5.194, 0.178, 8.116], [0.514, 9.245, 5.451], [6.644, 5.122, 7.059], [0.252, 3.848, 5.559], [9.777, 5.136, 5.798], [6.047, 3.426, 14.534], [2.723, 3.858, 9.815], [8.309, 4.967, 5.076], [1.957, 9.718, 17.935], [5.395, 8.371, 22.114], [5.396, 5.652, 21.929], [1.898, 6.907, 23.511], [1.898, 5.653, 21.929], [2.07, 2.424, 16.947], [5.55, 5.243, 19.622], [5.393, 1.651, 23.502], [7.126, 9.757, 20.23], [3.643, 0.358, 23.867], [7.145, 4.947, 18.016], [7.144, 9.489, 22.4], [0.146, 4.244, 22.417], [1.892, 3.126, 22.12], [9.186, 0.04, 16.171], [7.142, 2.798, 23.937], [8.892, 1.651, 23.505], [8.895, 3.13, 22.124], [6.782, 7.301, 13.885], [5.297, 0.116, 19.74], [8.981, 9.681, 17.912], [7.144, 8.053, 23.933], [1.888, 0.403, 21.916], [8.899, 5.657, 21.935], [8.892, 0.404, 21.916], [1.897, 8.373, 22.113], [0.183, 4.481, 14.404], [0.143, 2.798, 23.938], [5.393, 0.4, 21.915], [4.539, 8.85, 13.287], [3.645, 4.241, 22.409], [0.188, 3.168, 17.531], [3.631, 9.597, 20.297], [9.387, 2.933, 13.998], [3.647, 8.055, 23.932], [6.806, 3.141, 17.255], [3.225, 3.296, 18.64], [1.887, 0.025, 19.674], [8.661, 2.633, 18.066], [0.63, 10.163, 15.67], [5.396, 6.905, 23.512], [3.409, 1.458, 19.409], [9.803, 5.019, 17.437], [3.827, 4.329, 20.256], [7.142, 0.357, 23.872], [3.648, 5.61, 23.884], [10.098, 6.944, 19.222], [8.465, 3.62, 12.373], [0.093, 9.594, 20.289], [3.646, 9.49, 22.395], [7.233, 4.196, 20.347], [4.961, 3.94, 18.007], [7.146, 5.61, 23.889], [2.278, 7.068, 17.628], [8.896, 8.376, 22.121], [4.989, 6.831, 18.701], [8.881, 8.608, 19.576], [5.396, 3.125, 22.118], [0.153, 5.61, 23.892], [1.892, 1.651, 23.504], [10.04, 3.894, 20.058], [5.661, 7.719, 17.13], [8.667, 5.419, 19.307], [7.422, 1.022, 16.178], [0.147, 9.491, 22.397], [0.14, 0.356, 23.873], [8.898, 6.908, 23.518], [5.493, 0.519, 16.533], [7.145, 4.244, 22.414], [0.09, 7.445, 16.344], [3.643, 2.799, 23.933], [0.15, 8.054, 23.931], [2.403, 5.987, 14.183], [4.393, 7.14, 15.704], [5.959, 1.524, 18.342], [4.421, 6.49, 13.813], [8.821, 6.998, 15.334], [3.368, 9.657, 12.077], [5.234, 9.541, 17.99], [1.611, 4.458, 18.339], [0.453, 1.645, 19.072], [9.114, 2.043, 20.023], [8.648, 9.002, 14.884], [3.679, 0.369, 15.63], [5.38, 2.51, 15.714], [6.572, 9.285, 13.687], [6.003, 9.301, 15.645], [10.052, 2.077, 15.856], [0.76, 6.172, 17.958], [1.966, 8.554, 16.275], [5.383, 4.877, 14.65], [7.588, 7.023, 19.753], [2.079, 1.518, 15.061], [2.706, 3.422, 14.339], [7.581, 3.575, 15.181]]}, "structure_after_r2SCAN": {"cell_angstrom": [10.5, 10.5, 29.0], "elements": "Si O O Si O O O O O O O O O O Si O O O O Si O Si O Si O O O Si O O Si O Si Si O O O O O Si O O Si Si Si Si Si O O O O O O Si Si O O O Si Si Si Si O O O O O O Si Si O O O O O Hf O O Hf Hf O O O Hf Hf O Hf O Hf O O Hf O O O O O O O O O O Hf Hf O Hf O Hf Hf Hf O O Hf O O O O O O O O Hf O O O O O O Hf O O Hf O Hf Hf O Hf O Hf Hf Hf O O O O O O Po Po Ga O O O Po O O O Po O O Ga Po O O Po O O", "tags": "01100000110010110111111101010010011001101110101111100110110000110000011012222112121222122211122222122121112111112111221112112121122211112221212211111111111111111111111", "positions_angstrom": [[5.218, 5.362, 7.827], [2.108, 6.424, 10.678], [9.185, 3.114, 9.08], [4.324, 3.213, 5.938], [1.137, 1.319, 5.754], [6.629, 0.207, 5.956], [0.399, 10.289, 7.908], [4.559, 6.758, 7.268], [1.079, 2.016, 10.294], [2.487, 0.829, 12.377], [2.836, 3.386, 5.296], [2.194, 7.564, 6.484], [1.061, 8.607, 9.734], [7.838, 1.337, 8.073], [2.177, 2.449, 9.145], [8.221, 5.435, 9.614], [4.456, 1.588, 6.067], [8.972, 8.913, 9.502], [6.379, 5.022, 11.595], [9.006, 0.297, 11.988], [5.562, 5.715, 9.352], [3.968, 10.249, 9.097], [3.054, 1.106, 9.012], [6.84, 3.46, 11.701], [0.028, 6.51, 5.335], [8.354, 9.284, 11.985], [10.154, 7.907, 7.489], [1.153, 7.694, 11.065], [5.563, 3.87, 5.062], [4.366, 4.037, 7.36], [1.066, 1.337, 11.775], [4.326, 9.26, 6.115], [7.028, 4.199, 5.764], [9.454, 4.684, 8.903], [10.042, 7.336, 11.377], [3.38, 8.829, 8.48], [7.637, 2.713, 5.972], [4.354, 9.949, 10.616], [5.885, 2.771, 12.846], [1.472, 2.885, 6.032], [1.521, 4.393, 12.086], [7.255, 7.371, 10.821], [6.851, 5.882, 10.308], [0.607, 7.782, 6.165], [1.482, 4.568, 13.715], [0.201, 0.11, 6.286], [8.69, 8.129, 10.888], [7.403, 7.264, 16.788], [0.359, 2.227, 12.926], [8.592, 0.928, 13.414], [1.908, 8.462, 12.238], [1.792, 2.91, 7.624], [9.182, 0.542, 5.975], [1.673, 4.864, 10.564], [8.043, 2.052, 9.491], [9.522, 5.233, 7.385], [6.759, 2.815, 10.194], [0.071, 0.04, 11.694], [10.381, 8.952, 8.721], [7.81, 1.194, 6.472], [5.103, 0.162, 6.508], [3.623, 8.076, 7.054], [0.326, 4.963, 9.675], [8.454, 1.023, 10.657], [5.194, 0.178, 8.116], [0.514, 9.245, 5.451], [6.644, 5.122, 7.059], [0.252, 3.848, 5.559], [9.777, 5.136, 5.798], [5.839, 3.383, 14.363], [2.726, 3.865, 9.807], [8.309, 4.967, 5.076], [1.707, 9.61, 17.697], [5.179, 8.138, 21.876], [5.18, 5.419, 21.692], [1.682, 6.673, 23.274], [1.681, 5.42, 21.692], [1.84, 2.235, 16.918], [5.372, 5.146, 19.434], [5.177, 1.418, 23.265], [6.913, 9.597, 19.977], [3.427, 0.125, 23.63], [6.994, 4.853, 17.822], [6.928, 9.256, 22.162], [-0.071, 4.011, 22.179], [1.676, 2.893, 21.883], [8.996, 0.028, 15.959], [6.926, 2.565, 23.699], [8.676, 1.418, 23.268], [8.679, 2.896, 21.887], [6.624, 7.22, 13.758], [5.042, -0.01, 19.536], [8.797, 9.66, 17.705], [6.928, 7.82, 23.696], [1.672, 0.169, 21.678], [8.683, 5.424, 21.698], [8.676, 0.171, 21.679], [1.681, 8.14, 21.875], [-0.073, 4.552, 14.226], [-0.074, 2.564, 23.701], [5.177, 0.167, 21.678], [4.416, 8.779, 13.165], [3.429, 4.008, 22.172], [-0.002, 3.059, 17.532], [3.408, 9.414, 20.058], [9.22, 2.938, 13.932], [3.43, 7.821, 23.694], [6.617, 3.05, 17.081], [3.089, 3.148, 18.454], [1.657, -0.141, 19.477], [8.439, 2.461, 17.876], [0.434, 10.143, 15.422], [5.18, 6.672, 23.274], [3.21, 1.303, 19.252], [9.652, 4.905, 17.316], [3.662, 4.168, 20.054], [6.926, 0.123, 23.635], [3.432, 5.376, 23.647], [9.885, 6.811, 19.074], [8.342, 3.493, 12.242], [-0.13, 9.389, 20.055], [3.43, 9.256, 22.158], [7.012, 3.958, 20.108], [4.786, 3.856, 17.797], [6.93, 5.376, 23.652], [2.066, 6.945, 17.398], [8.68, 8.142, 21.884], [4.765, 6.719, 18.516], [8.645, 8.477, 19.324], [5.179, 2.892, 21.88], [-0.063, 5.377, 23.655], [1.676, 1.418, 23.266], [9.806, 3.652, 19.802], [5.432, 7.654, 16.986], [8.474, 5.274, 19.174], [7.21, 0.979, 15.955], [-0.069, 9.258, 22.16], [-0.076, 0.123, 23.635], [8.682, 6.675, 23.28], [5.287, 0.441, 16.333], [6.928, 4.01, 22.177], [-0.173, 7.412, 16.204], [3.427, 2.566, 23.696], [-0.066, 7.821, 23.694], [2.176, 6.025, 14.044], [4.183, 7.094, 15.543], [5.736, 1.419, 18.151], [4.193, 6.447, 13.67], [8.577, 6.937, 15.234], [3.256, 9.683, 12.036], [4.971, 9.455, 17.778], [1.464, 4.336, 18.255], [0.178, 1.427, 18.98], [8.806, 1.824, 19.809], [8.446, 8.925, 14.749], [3.473, 0.318, 15.473], [5.177, 2.447, 15.515], [6.431, 9.182, 13.554], [5.838, 9.224, 15.471], [9.906, 2.068, 15.742], [0.611, 6.04, 17.884], [1.686, 8.428, 16.078], [5.13, 4.812, 14.43], [7.35, 6.848, 19.599], [1.838, 1.454, 14.992], [2.404, 3.451, 14.432], [7.373, 3.568, 15.001]]}, "run_times": ["melt and quench of 2 cells with the learned potential PET-MAD, 64 runs (167 atoms): 2,151 to 11,276 s each on 4 vCPUs (AMD EPYC, Intel Xeon).", "r²SCAN relaxation, 127 runs (167 atoms): 520 to 3,984 s each on 16 vCPUs (AMD EPYC, Intel Xeon).", "HSE06 single point, 4 runs (167 atoms): 663 to 1,108 s each on 16 vCPUs (AMD EPYC, Intel Xeon)."]}